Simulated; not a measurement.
{"formula": "Tl3PaPu2S6", "space_group": "C2/m", "property": "orbital make-up of the electronic states", "method": {"name": "r²SCAN+rVV10, with Löwdin's projections of the states", "program": "our DFT code", "known_error": "In our tests on 61 crystals, our DFT code and VASP agreed within 0.05 eV on a centre and 1 point on a share nine times in ten, but another choice of orbitals often changes a share by 10 to 60% of itself, and typically moves a centre by 0.1 eV, or by 0.3 for an early metal's d and 0.7 for a metal's p."}, "notes": ["Our DFT code projects the states on free atoms' orbitals, made orthogonal by Löwdin's method, and our own script averages over energy, so counts and shares are approximate.", "A shell's centre is the mean energy of the middle 80% of its filled states, over all its element's atoms, and its marks are the means around their 10% and 90% points. Its count includes its share of the bonds, so a formally empty shell has one too.", "In reality the 5f states of Pa and Pu are much changed by spin–orbit coupling and by correlation, which are left out, so their figures are only a rough guide.", "Densities of states are of both spins, and are converged to about 5%, except beside narrow peaks and in dips. Those at the Fermi level are averaged over about 0.1 eV, so beside a steep edge they take in its tail.", "The rest of the states lies in shells that aren't named, such as most elements' outer s, or in no orbital, as between the atoms. Most metals' empty p shells aren't projected on, so their neighbours' counts and shares take in part of that weight.", "The d shells of Pa and Pu are wide enough to take in part of the neighbours' states, so their weight in the filled states and at the Fermi level can be too high.", "These states are calculated without spin–orbit coupling, which would split Tl 6p.", "The remaining notes are on the crystal's structure and ground state.", "Few compounds of Pa have been made, so a missing competing phase is likelier than usual.", "A partly filled 5f shell has several states in r²SCAN, and a calculation can end in one that is up to 0.1 eV per atom above the lowest, with another gap and another ranking of the magnetic orders.", "The ground state's moments on protactinium and plutonium are the spins alone, without the orbital moments that spin–orbit coupling brings. The real moments on protactinium and plutonium, and their order, may be quite different, or they may vanish.", "r²SCAN puts the filled 5f levels of protactinium and plutonium too high and the empty ones too low, which can close a gap.", "r²SCAN+rVV10 can give a metal moments that are too large, or that the real one lacks, and can choose the wrong order."], "caution": "The crystal's structure or ground state is in some doubt; see the notes after the results.", "values": {"filled_shells": {"Tl 6s": {"electrons_per_atom": 1.9, "centre_eV": -5.82, "lower_mark_eV": -7.4, "upper_mark_eV": -2.7}, "Tl 6p": {"electrons_per_atom": 0.9, "centre_eV": null, "lower_mark_eV": null, "upper_mark_eV": -2.9}, "Pa 6d": {"electrons_per_atom": 2.4, "centre_eV": null, "lower_mark_eV": null, "upper_mark_eV": -2.5}, "Pa 5f": {"electrons_per_atom": 1.8, "centre_eV": -1.47, "lower_mark_eV": -4.0, "upper_mark_eV": -0.1}, "Pu 6d": {"electrons_per_atom": 1.9, "centre_eV": null, "lower_mark_eV": null, "upper_mark_eV": -2.6}, "Pu 5f": {"electrons_per_atom": 5.5, "centre_eV": -0.9, "lower_mark_eV": -2.1, "upper_mark_eV": -0.2}, "S 3p": {"electrons_per_atom": 4.5, "centre_eV": -3.93, "lower_mark_eV": -5.5, "upper_mark_eV": -2.9}}, "states_at_the_fermi_level_per_eV_per_atom": 0.64, "mean_states_per_eV_per_atom_in_ranges_from_the_fermi_level": {"−1.5 to 0 eV": 0.66, "−0.3 to 0 eV": 0.61, "0 to 0.3 eV": 0.38, "0 to 1.5 eV": 1.05}, "shares_at_the_fermi_level_percent": {"Pu 5f": 78, "Pa 5f": 16, "S 3p": 2, "Tl 6p": 2, "Pu 6d": 1, "Pa 6d": 1, "the rest": 1}, "states_at_the_fermi_level_per_eV_per_atom_of_its_element": {"Tl 6s": 0.003, "Tl 6p": 0.04, "Pa 6d": 0.054, "Pa 5f": 1.19, "Pu 6d": 0.051, "Pu 5f": 3.0, "S 3p": 0.02}}, "structure": {"cell": {"a": 7.111, "b": 12.28, "c": 7.767, "beta": 107.65}, "sites": [["Tl", "2a", 0, 0, 0], ["Tl", "4g", 0, 0.3313, 0], ["Pa", "2d", 0, 0.5, 0.5], ["Pu", "4h", 0, 0.1654, 0.5], ["S", "4i", 0.2461, 0, 0.7052], ["S", "8j", 0.2285, 0.338, 0.7005]], "relaxed_in": "r²SCAN+rVV10", "starting_structure": "a calculated one from the Alexandria database"}, "ground_state": {"method": "r²SCAN+rVV10", "program": "our DFT code", "energy_above_hull_meV_per_atom": 54, "magnetic_order": "antiferromagnetic", "kind_of_order_is_decided_in_this_method": false}, "notes_on_the_results": {"notes": ["Part of Tl 6p lies far down, among the s bands, which pull its lower mark down to −13.5 eV, and can pull its centre too, which comes out at −5.61 eV, so neither is given as a value.", "Part of Pa 6d lies far down, among the s bands, which pull its lower mark down to −13.8 eV, and can pull its centre too, which comes out at −5.67 eV, so neither is given as a value.", "Part of Pu 6d lies far down, among the s bands, which pull its lower mark down to −13.7 eV, and can pull its centre too, which comes out at −5.91 eV, so neither is given as a value.", "Energies are from the Fermi level, and states are counted down to −12 eV, or −17 for Tl 6s, Tl 6p, Pa 6d, Pu 6d and S 3p. A shell may have gaps between its marks, so its centre is a mean and needn't be a level. Weight in a distant band can pull a mark far out, and the centre too.", "Within 1.5 eV of the Fermi level the density of states, per eV and atom and averaged over about 0.1 eV, is highest (2.05) at +1.40 eV. Unaveraged, it is under 0.002, as in a gap or a very light band, from about −0.92 to −0.62 eV.", "The remaining notes are on the crystal's structure and ground state.", "The magnetic order is undecided, since the lowest states are too close to rank with confidence.", "Spin–orbit coupling takes the ground state's density of states at the Fermi level from 0.64 to 0.51 per eV per atom."]}, "run_times": {"this_property": ["Our DFT code, r²SCAN+rVV10 single point with density of states (24 atoms, 108 k-points, 605-point k-mesh for the density of states, spin-polarised): 14 min on 16 vCPUs (Intel Xeon)."]}}